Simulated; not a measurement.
{"material": "Pmmn Cu₃Al(001) on P6₃/mmc C(0001)", "family": "joints between two conductors", "design": {"substrate": "C P6_3/mmc", "film": "Cu3Al", "fit": 1}, "method": "One abrupt interface between two stoichiometric slabs in vacuum, at 0 K, with the film strained to the substrate. Indices are on the axes of each space group's standard setting. Each crystal was relaxed beforehand in r²SCAN+rVV10 in VASP. The learned potential PET-MAD ranked its faces and endings, and with D3 chose the arrangement, and but for magnetic metals and some other magnets set the film's thinning and inner displacements and each slab's far face, which DFT holds as they are. r²SCAN+rVV10 in our DFT code (PAW, 480 eV, dipole correction) relaxed up to 6 Å on each side of the interface, and the same atoms of each slab alone, for up to three pairs of endings. The values are those of the pair with the highest work of separation less the cost of its two cuts, which is the potential's less what the bare slabs gain in DFT.", "check_against_measurements": {"summary": "The works were compared with published values for 30 pairs. The 6 pairs of solid elements, whose values rest on estimated surface energies, were 0.27 J/m² off (root mean square), but the 24 of a metal on a carbide, nitride or boride, mostly measured as liquid drops and then raised by 28% (the median by which the solid metals' calculated surface energies exceed their liquids' measured surface tensions), were 1.3 J/m² too high on average, and their differences hardly beat predicting none (1.15 against 1.26 J/m²). The work functions of 41 faces, nearly all of elements, were 0.31 eV off, and 0.11 eV too low on average. Works between other compounds, and the distance, are unchecked. About a fifth of the library was added after this comparison: most of its magnets, ordered alloys and semimetals, every crystal of over 24 atoms, and those with Pr, Nd or a noble gas.", "properties": {"work of separation": {"bar": "missed, with an error in a change of 1.18 J/m², against a bar of 0.45 and 1.44 for predicting no change", "least_change_taken_as_resolved": "1.45 J/m²"}, "contact potential": {"bar": "missed, with an error in a change of 0.41 eV, against a bar of 0.30 and 0.82 for predicting no change", "least_change_taken_as_resolved": "0.45 eV"}}}, "warnings": ["Nothing tests how far the two crystals would react in time, or whether this interface could be grown. Other faces, endings or oxygen contents can give very different values."], "caution": "Some of these results are doubtful; see the notes after them.", "substrate": {"formula": "C", "space_group": "P6_3/mmc", "lattice_lengths_A": [2.456, 2.456, 6.64], "face": "(0001)", "cells_in_the_ending": 1, "outer_planes_before_relaxing": "C₂, C₂ at 3.3 Å", "bare_work_function_eV": 4.28}, "film": {"formula": "Cu3Al", "space_group": "Pmmn", "lattice_lengths_A": [4.175, 5.096, 4.498], "face": "(001)", "cells_in_the_ending": 1, "outer_planes_before_relaxing": "Cu₂, CuAl at 0.8 Å, CuAl at 2.3 Å", "on_the_relaxed_bare_face": "each element's outermost atom lies at a depth of 0.0 Å for Cu and 0.6 Å for Al", "note": "The lattice lengths are the unstrained crystal's, and the bare levels the strained film's.", "bare_work_function_eV": 4.75}, "fit": "1 cell of Cu₃Al(001) on 4 of C(0001), with [100] along [1-100], in 20.9 Å² and 56 atoms; the film is strained by +1.9% and −3.6% in the plane and +1.1% along its normal", "values": {"work_of_separation_J_per_m2": 0.49, "shortest_distance_across_A": 3.03, "contact_potential_eV": 0.48}, "standard_errors": {"contact_potential_eV": 0.25}, "definitions": {"work_of_separation_J_per_m2": "The energy to part the interface into two relaxed slabs, with the film still strained.", "shortest_distance_across_A": "The shortest distance between an atom of the substrate and one of the film.", "contact_potential_eV": "The film's work function less the substrate's, on the bare faces that join.", "standard_errors": "Rough allowances for tied endings, a field in a slab, charge in r²SCAN's bands or a semimetal's gap on the k-mesh. They aren't statistical, and leave out the method's own error."}, "search": ["the learned potential PET-MAD, with D3's dispersion, relaxed 32 placings of 2 pairs of endings, and has a work of separation of 0.48 J/m² for this one", "C ends, before relaxing and in one cell of its face, in C₂, C₂ at 3.3 Å", "Cu₃Al ends, before relaxing and in one cell of its face, in Cu₂, CuAl at 0.8 Å, CuAl at 2.3 Å"], "other_endings": ["in the same DFT with Cu₃Al ending in CuAl, Cu₂ at 0.8 Å, Cu₂ at 2.2 Å, which ranks 0.07 J/m² behind: contact potential +0.20 eV and work of separation 0.44 J/m², with a bare work function of 4.48 eV for Cu₃Al and Al–C nearest across (its joined cell's furthest atom, of C, moved 0.23 Å)"], "bonding": "shortest distance across 3.03 Å (Cu–C, the film's atom first); contacts within 1.17 times their covalent radii and 0.7 Å of both atoms' shortest: none", "structure": {"cell_A": [[0.0, 4.254, 0.0], [-4.912, 0.0, 0.0], [0.0, 0.0, 38.4]], "symbols": "C C C C C C C C C C C C C C C C C C C C C C C C C C C C C C C C Cu Cu Cu Al Al Cu Cu Cu Cu Cu Cu Al Al Cu Cu Cu Cu Cu Cu Al Al Cu Cu Cu", "substrate_atoms": 32, "positions_from_the_learned_potential_A": [[-2.48, 4.25, 6.72], [-2.48, 1.41, 6.72], [-2.46, 4.25, 10.22], [-1.23, 0.71, 10.22], [-2.31, 0.02, 13.71], [-2.31, 1.44, 13.71], [-2.23, 0.02, 17.14], [-1.0, 0.73, 17.14], [-3.7, 2.12, 6.72], [-3.7, 3.54, 6.72], [-3.69, 2.12, 10.22], [-2.46, 2.83, 10.22], [-3.54, 2.15, 13.71], [-3.54, 3.56, 13.71], [-3.46, 2.15, 17.15], [-2.23, 2.86, 17.15], [-0.02, 4.25, 6.72], [-0.02, 1.41, 6.72], [-0.01, 4.25, 10.22], [-3.69, 0.71, 10.22], [-4.77, 0.02, 13.71], [-4.77, 1.44, 13.71], [-4.69, 0.03, 17.13], [-3.46, 0.73, 17.14], [-1.25, 2.12, 6.72], [-1.25, 3.54, 6.72], [-1.23, 2.12, 10.22], [-0.01, 2.83, 10.22], [-1.08, 2.15, 13.71], [-1.08, 3.56, 13.71], [-1.0, 2.15, 17.15], [-4.69, 2.86, 17.14], [-3.44, 4.2, 31.68], [-0.97, 4.2, 31.68], [-4.66, 2.08, 31.04], [-2.2, 2.08, 31.13], [-4.67, 4.21, 29.51], [-2.21, 4.21, 29.49], [-3.43, 2.08, 28.76], [-0.99, 2.08, 28.76], [-3.44, 4.21, 27.31], [-0.99, 4.21, 27.31], [-4.67, 2.08, 26.52], [-2.21, 2.08, 26.51], [-4.67, 4.21, 25.1], [-2.21, 4.21, 25.08], [-3.44, 2.08, 24.28], [-0.98, 2.08, 24.28], [-3.44, 4.21, 22.85], [-0.98, 4.21, 22.85], [-4.67, 2.08, 22.08], [-2.21, 2.08, 22.03], [-4.66, 4.21, 20.55], [-2.21, 4.21, 20.56], [-3.43, 2.08, 19.86], [-0.99, 2.08, 19.86]], "relaxed_positions_A": [[-2.48, 4.25, 6.72], [-2.48, 1.41, 6.72], [-2.46, 4.25, 10.22], [-1.23, 0.71, 10.22], [-2.32, 0.04, 13.62], [-2.32, 1.46, 13.62], [-2.24, 0.03, 16.97], [-1.01, 0.74, 16.98], [-3.7, 2.12, 6.72], [-3.7, 3.54, 6.72], [-3.69, 2.12, 10.22], [-2.46, 2.83, 10.22], [-3.55, 2.17, 13.62], [-3.55, 3.58, 13.62], [-3.47, 2.16, 16.99], [-2.24, 2.87, 16.98], [-0.02, 4.25, 6.72], [-0.02, 1.41, 6.72], [-0.01, 4.25, 10.22], [-3.69, 0.71, 10.22], [-4.78, 0.04, 13.62], [-4.78, 1.46, 13.62], [-4.7, 0.03, 16.98], [-3.47, 0.74, 16.98], [-1.25, 2.12, 6.72], [-1.25, 3.54, 6.72], [-1.23, 2.12, 10.22], [-0.01, 2.83, 10.22], [-1.09, 2.17, 13.62], [-1.09, 3.58, 13.62], [-1.01, 2.16, 16.99], [-4.7, 2.87, 16.99], [-3.44, 4.19, 31.82], [-0.97, 4.19, 31.83], [-4.66, 2.06, 31.18], [-2.21, 2.06, 31.28], [-4.67, 4.19, 29.66], [-2.21, 4.19, 29.64], [-3.43, 2.06, 28.91], [-0.99, 2.06, 28.91], [-3.44, 4.19, 27.45], [-0.99, 4.19, 27.45], [-4.67, 2.07, 26.67], [-2.21, 2.07, 26.65], [-4.67, 4.19, 25.24], [-2.21, 4.19, 25.22], [-3.44, 2.07, 24.41], [-0.98, 2.07, 24.41], [-3.44, 4.19, 22.97], [-0.99, 4.19, 22.97], [-4.67, 2.06, 22.21], [-2.21, 2.06, 22.17], [-4.67, 4.19, 20.63], [-2.21, 4.19, 20.68], [-3.43, 2.06, 20.02], [-0.99, 2.06, 20.02]], "largest_force_eV_per_A": 0.017}, "notes_on_the_results": {"warnings": ["C has few states at its Fermi level, which its faces, strain or doping can therefore move, and it's calculated without spin–orbit coupling. On this k-mesh its slab shows a gap of 0.49 eV, within which that level is unsure, and the standard errors allow half of it."]}, "run_times": ["structure search with the learned potential PET-MAD and D3 (56 atoms): 150 s on 16 vCPUs (Intel Xeon).", "r²SCAN+rVV10 relaxation of a slab in our DFT code, 5 runs (24 to 56 atoms): 24 to 140 s each on 16 vCPUs (AMD EPYC, Intel Xeon).", "r²SCAN+rVV10 single point of a slab in our DFT code, 5 runs (24 to 56 atoms): 51 to 171 s each on 16 vCPUs (AMD EPYC)."]}